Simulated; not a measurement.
{"subject": "Segregation of Cu to the coincidence interface of Rh(111) with N-terminated WC-type TaN(0001)", "series": ["Guests at the coincidence interface of Rh(111) with N-terminated WC-type TaN(0001), in which the guest changes", "Cu at the interfaces of Rh (fcc), in which the other material or the faces that meet changes"], "method": "Plane-wave PAW r²SCAN, at a cutoff of 510 eV, with no spin–orbit coupling, zero-point energy or entropy. The periodic cell has 187 sites and one guest for every 1.00 nm² of the interface, 10.7 Å from its images. Its size is fixed, and its second interface, whose atoms are held, is 12.8 Å away across the Rh. The learned potential PET-MAD proposed forms at the interface from 27 starts. r²SCAN relaxed 8 of those forms, mostly the likeliest to be lowest. The perfect crystal, in a cell of 108 sites, was searched likewise. The starts had the guest both on sites and in holes, and an atom that it replaces goes to the perfect crystal. A guest beside a vacancy wasn't tried, and a large one may lie lower there. Nor was it tried on the sites of the TaN or inside that, where it may lie lower. Relaxations ran to 0.015 eV/Å, looser than the program's default, on 4 k-points with a Gaussian smearing of 0.25 eV. Each energy is a single point on 25 k-points, at a smearing of 0.15 eV, with a search for lower electronic states, extrapolated to no smearing. In those the program solves a few k-points and interpolates to the rest, which isn't its default, and the search's trials take a coarser mesh. The other cells' meshes are about as dense. The other methods are such single points on r²SCAN's lowest structures, scaled to their own volume of Rh: PBEsol (480 eV, lengths × 0.9943) and RPBE (480 eV, lengths × 1.0142). Neighbours are an element's atoms up to 1.25 times as far as its nearest. A segregation energy is a form's energy less that of the guest's lowest form in the perfect crystal, so a negative one means that the interface binds it. Whether the guest would dissolve or precipitate isn't tested.", "known_errors": "In our tests on 6 cases at interfaces, twice the area moved the lowest segregation energy by 0.04 eV on average (8% of the mean size, and at most 0.11 eV), and the change in the work of separation by 0.07 eV on average (8% of the mean size, and at most 0.18 eV). Harder searches on other potentials found a form over 0.05 eV lower, in the bulk or at the interface, in none of 20 random cases, and on the faces in 4 of 20. None of those tests had a compound wire or SiO2. ", "lab_check": "Too few measurements could be compared to pass or fail our segregation energies at interfaces. Against the only one, a loosely measured enthalpy at Al's interface with Al₂O₃, r²SCAN bound the guest too weakly, by 57% of the measured size.", "clean_interface": {"method": "r²SCAN", "surface_cells_of_wire_and_partner": [16, 13], "angle_between_their_shortest_lattice_vectors_deg": 13.9, "wire_strain_percent": 0, "partner_principal_strains_percent": [1.5, 1.5], "wire_thickness_A": 12.8, "partner_thickness_A": 10.0, "wire_atoms_in_a_full_layer": 16, "wire_atoms_added_at_the_interface": 0, "wires_outer_layers": [{"atoms": 16, "spacing_from_the_partners_first_layer_A": 1.81}], "pairs_across_the_interface": {"Rh-N": {"shortest_A": 1.97, "within_2.56_A": {"pairs_per_nm2": 19.0, "mean_A": 2.11}}, "Rh-Ta": {"shortest_A": 2.96, "within_3.74_A": {"pairs_per_nm2": 33.0, "mean_A": 3.38}}}, "work_of_separation_J_m2": 2.57, "work_of_parting_one_layer_within_the_wire_J_m2": 4.37, "found_by": "learned potentials' searches over translations and the number of the wire's atoms, with the lowest forms relaxed in r²SCAN. The orientation and termination were chosen, and the interface was kept sharp."}, "in_the_perfect_crystal": [{"form": "in place of Rh", "r²SCAN": {"site_without_the_guest": {"neighbours": "12 Rh at a mean 2.69 Å", "Voronoi_volume_A3": 13.7}, "guest_to_neighbours_A": {"Rh": [2.68, 2.68, 2.68, 2.68, 2.68, 2.68, 2.68, 2.68, 2.68, 2.68, 2.68, 2.68]}, "guest_Voronoi_volume_A3": 13.6, "largest_move_of_the_host_A": 0.01, "guest_Bader_charge_e": 0.24}}], "at_the_interface": [{"form": "in place of Rh, 0.9 Å from the plane", "such_places_per_nm2": 3.0, "r²SCAN": {"site_without_the_guest": {"neighbours": "1 N at a mean 2.15 Å and 9 Rh at a mean 2.67 Å", "Voronoi_volume_A3": 13.0}, "guest_to_neighbours_A": {"N": [2.25, 2.72, 2.76], "Rh": [2.57, 2.6, 2.64, 2.66, 2.67, 2.67, 2.71, 2.71, 2.72]}, "guest_Voronoi_volume_A3": 13.0, "largest_move_of_the_host_A": 0.13, "guest_Bader_charge_e": 0.4, "segregation_energy_eV": -0.55}}, {"form": "in place of Rh, 0.8 Å from the plane", "such_places_per_nm2": 3.0, "r²SCAN": {"site_without_the_guest": {"neighbours": "2 N at a mean 2.23 Å, 9 Rh at a mean 2.71 Å and 2 Ta at a mean 3.34 Å", "Voronoi_volume_A3": 12.9}, "guest_to_neighbours_A": {"N": [2.26, 2.37], "Rh": [2.53, 2.56, 2.65, 2.66, 2.7, 2.7, 2.76, 2.76, 2.81], "Ta": [3.08, 3.71, 3.79]}, "guest_Voronoi_volume_A3": 12.9, "largest_move_of_the_host_A": 0.12, "guest_Bader_charge_e": 0.41, "segregation_energy_eV": -0.37}}, {"form": "in place of Rh, 0.9 Å from the plane", "such_places_per_nm2": 3.0, "r²SCAN": {"site_without_the_guest": {"neighbours": "2 N at a mean 2.38 Å and 9 Rh at a mean 2.70 Å", "Voronoi_volume_A3": 13.0}, "guest_to_neighbours_A": {"N": [2.19, 2.6, 2.68], "Rh": [2.59, 2.6, 2.66, 2.67, 2.67, 2.69, 2.69, 2.8, 2.81], "Ta": [2.99]}, "guest_Voronoi_volume_A3": 12.8, "largest_move_of_the_host_A": 0.11, "guest_Bader_charge_e": 0.41, "segregation_energy_eV": -0.37}}, {"form": "in place of Rh, 0.9 Å from the plane", "such_places_per_nm2": 3.0, "r²SCAN": {"site_without_the_guest": {"neighbours": "1 N at a mean 1.98 Å and 9 Rh at a mean 2.68 Å", "Voronoi_volume_A3": 12.9}, "guest_to_neighbours_A": {"N": [1.95], "Rh": [2.58, 2.63, 2.65, 2.66, 2.69, 2.71, 2.71, 2.72, 2.8]}, "guest_Voronoi_volume_A3": 12.9, "largest_move_of_the_host_A": 0.1, "guest_Bader_charge_e": 0.41, "segregation_energy_eV": -0.19}}, {"form": "in place of Rh, 0.9 Å from the plane", "such_places_per_nm2": 3.0, "r²SCAN": {"site_without_the_guest": {"neighbours": "1 N at a mean 1.98 Å and 9 Rh at a mean 2.68 Å", "Voronoi_volume_A3": 12.9}, "guest_to_neighbours_A": {"N": [1.94], "Rh": [2.61, 2.64, 2.65, 2.67, 2.68, 2.7, 2.7, 2.72, 2.79]}, "guest_Voronoi_volume_A3": 12.8, "largest_move_of_the_host_A": 0.05, "guest_Bader_charge_e": 0.41, "segregation_energy_eV": -0.13}}, {"form": "in place of Rh, 3.1 Å from the plane", "such_places_per_nm2": 3.0, "r²SCAN": {"site_without_the_guest": {"neighbours": "12 Rh at a mean 2.70 Å", "Voronoi_volume_A3": 13.8}, "guest_to_neighbours_A": {"Rh": [2.61, 2.65, 2.67, 2.67, 2.68, 2.69, 2.69, 2.71, 2.72, 2.72, 2.73, 2.79]}, "guest_Voronoi_volume_A3": 13.8, "largest_move_of_the_host_A": 0.02, "guest_Bader_charge_e": 0.24, "segregation_energy_eV": -0.12}}, {"form": "in place of Rh, 3.1 Å from the plane (the roomiest site)", "such_places_per_nm2": 3.0, "r²SCAN": {"site_without_the_guest": {"neighbours": "12 Rh at a mean 2.69 Å", "Voronoi_volume_A3": 13.8}, "guest_to_neighbours_A": {"Rh": [2.65, 2.66, 2.67, 2.67, 2.68, 2.69, 2.69, 2.69, 2.7, 2.7, 2.71, 2.71]}, "guest_Voronoi_volume_A3": 13.7, "largest_move_of_the_host_A": 0.04, "guest_Bader_charge_e": 0.25, "segregation_energy_eV": -0.08}}, {"form": "in place of Rh, 1.0 Å from the plane (the tightest site)", "such_places_per_nm2": 1.0, "r²SCAN": {"site_without_the_guest": {"neighbours": "1 N at a mean 1.97 Å and 9 Rh at a mean 2.67 Å", "Voronoi_volume_A3": 12.7}, "guest_to_neighbours_A": {"N": [1.9]}, "guest_Voronoi_volume_A3": 12.7, "largest_move_of_the_host_A": 0.02, "guest_Bader_charge_e": 0.41, "segregation_energy_eV": -0.05}}], "lowest_form": {"segregation_energy_eV": {"r²SCAN": -0.55, "PBEsol": -0.56, "RPBE": -0.53}, "agreement": "The methods agree on the sign. In r²SCAN, PBEsol and RPBE the interface binds the guest. They span 0.03 eV, or 5% of the largest."}, "cohesion": {"method": "The cell is parted between its two materials by 13 Å of vacuum, with a dipole correction, and relaxed. The change in the work of separation is the guest's energy on the faces less that in its lowest form at the interface (Rice and Wang's measure), so a positive one strengthens it and a negative one embrittles it. This is ideal brittle parting, with no plasticity, and it matters only as far as the guest gathers there. r²SCAN relaxed 3 of the potential's forms on the faces. The two materials stay joined at the cell's second interface.", "lab_check": "This sort missed its lab check, of the sign of a guest's effect on adhesion. With the guest in the lowest form that counted on either face, r²SCAN (in some cases r²SCAN+rVV10) had the right sign in 12 of 13 cases where it lowers a measured adhesion, and in 6 of 11 where it raises one (3 of 11 before we found values on oxides' faces unsound, and stopped counting them). With the guest kept on the wire's face those were 9 of 13 and 9 of 11. Most of the measurements are loose, and a bare face can be far more reactive than a real one.", "doubts": ["Some of these results are doubtful; see the notes after them."], "with_the_guest_on_the_face_of_the_wire": {"form": "in place of Rh, in the outermost plane of the face of Rh", "r²SCAN": {"site_without_the_guest": {"neighbours": "9 Rh at a mean 2.68 Å"}, "guest_to_neighbours_A": {"Rh": [2.67, 2.67, 2.67, 2.69, 2.69, 2.69, 2.7, 2.7, 2.7]}, "largest_move_of_the_host_A": 0.02, "guest_Bader_charge_e": 0.17, "change_in_work_function_eV": -0.02, "segregation_energy_eV": -0.38}, "change_in_work_of_separation_eV_per_guest": {"r²SCAN": 0.17, "PBEsol": 0.12, "RPBE": 0.13}, "at_this_coverage": {"r²SCAN": {"J_m2": 0.03, "percent_of_the_clean_work": 1.1}}, "agreement": "The methods agree on the sign. In r²SCAN, PBEsol and RPBE it raises the work of separation of the interface. They span 0.05 eV, or 29% of the largest."}, "with_the_guest_on_the_face_of_the_other_material": {"form": "added, 1.0 Å beyond the outermost plane of the face of TaN", "r²SCAN": {"guest_to_neighbours_A": {"N": [1.98, 1.98, 1.98]}, "largest_move_of_the_host_A": 0.08, "guest_Bader_charge_e": 0.83, "change_in_work_function_eV": -0.75, "segregation_energy_eV": 0.21}, "change_in_work_of_separation_eV_per_guest": {"r²SCAN": 0.76, "PBEsol": 0.65, "RPBE": 0.83}, "at_this_coverage": {"r²SCAN": {"J_m2": 0.12, "percent_of_the_clean_work": 4.7}}, "agreement": "The methods agree on the sign. In r²SCAN, PBEsol and RPBE it raises the work of this parting, which isn't the easiest. They span 0.18 eV, or 22% of the largest."}, "notes_on_the_results": {"doubts": ["In r²SCAN, on the faces, the cell without the guest is magnetic, which may be an artefact.", "So its faces are metastable, and the value of a guest that disturbs them is unsure by up to about 0.6 eV."]}}, "structure": {"about": "The lowest form at the interface, relaxed in r²SCAN, in Å, from the guest outwards. The interface is normal to z.", "cell": [[10.749, 0.0, 0.0], [-5.375, 9.309, 0.0], [-5.375, 3.103, 22.718]], "atoms": "Cu 0.00 0.00 0.00; N 0.35 -1.26 1.83; Rh 1.18 -2.28 0.19; Rh -0.04 -1.52 -2.11; Rh 1.34 0.80 -2.13; Rh -2.66 0.18 0.04; Rh -1.35 0.85 -2.14; Rh 1.35 2.31 0.04; Rh -1.28 2.38 0.14; Rh -1.51 -2.25 0.04; N -1.80 0.89 1.83; Rh 2.72 0.00 0.05; N 1.14 1.64 1.91; Ta -1.35 -0.79 3.01; Ta 1.52 -0.06 3.05; Rh 2.65 -1.53 -2.09; Ta -0.54 2.09 3.04; N 3.18 -0.49 1.91; Rh -2.75 -1.46 -2.12; N -2.59 -2.03 1.84; Rh -0.01 3.15 -2.11; N -0.94 3.74 1.81; Ta 0.73 -2.91 3.05; N 2.37 -3.40 1.83; Rh 1.30 -3.82 -2.09; Rh 1.31 -0.73 -4.31; Rh -0.12 -4.58 0.03; Rh -1.37 -0.73 -4.31; Rh -1.41 -3.82 -2.14; Rh -0.03 1.60 -4.31; Rh 4.00 0.83 -2.14; N -0.49 -4.17 1.94; Rh 4.03 -2.27 0.10; Rh -4.09 -2.18 0.16; Rh 2.66 3.15 -2.14; Rh -4.05 0.87 -2.14; Rh -2.69 3.18 -2.11; N 0.30 -1.25 4.53; Rh -4.05 2.47 0.03; Ta -3.41 1.34 3.05; Ta 2.35 2.81 3.06; N -1.77 0.89 4.53; N 1.11 1.62 4.54; N -4.71 0.17 1.93; Ta 3.61 -2.21 3.04; Ta -2.16 -3.63 3.06; Rh 2.62 -4.54 0.12; N -3.87 2.99 1.92; N 2.00 4.47 1.92; Rh -0.02 -3.06 -4.32; Rh 2.65 1.60 -4.33; Rh -2.71 1.59 -4.32; Rh -5.35 0.14 0.06; Ta 4.42 0.64 3.07; Ta -4.24 -1.51 3.05; N -2.59 -1.97 4.53; N 3.19 -0.55 4.54; Ta -2.58 4.23 3.03; Ta 0.30 4.96 3.03; Rh 2.66 -3.06 -4.29; Rh 3.99 -0.74 -4.31; Rh 5.33 -1.48 -2.10; Rh 4.00 -3.82 -2.11; Rh -2.71 -3.05 -4.32; N -0.95 3.76 4.52; Rh -4.06 -0.74 -4.31; Rh -1.37 3.93 -4.29; Rh 1.31 3.93 -4.31; Ta 1.53 -0.05 5.94; N 2.38 -3.40 4.53; Ta -1.35 -0.77 5.94; N 5.28 -2.68 1.81; Ta -0.53 2.09 5.94; Rh -0.02 0.04 -6.49; N -4.66 0.16 4.55; Rh -5.41 3.17 -2.15; Ta 0.72 -2.92 5.95; N -3.82 3.04 4.55; N 1.94 4.48 4.54; Ta 2.36 2.81 5.94; Ta -3.42 1.37 5.94; Rh 1.33 -2.29 -6.51; Rh -1.37 -2.30 -6.50; Rh 2.67 0.03 -6.52; Rh -2.72 0.04 -6.50; Rh 1.32 2.37 -6.51; Rh -1.37 2.37 -6.51; Rh 5.33 -4.63 0.10; Rh -4.05 3.92 -4.31; Rh -5.41 1.59 -4.33; Rh -6.75 2.38 0.00; Ta -5.47 3.51 3.08; Ta 3.61 -2.21 5.95; Ta -2.18 -3.63 5.95; N -6.73 2.33 1.96; N 5.26 -2.69 4.52; Ta -4.25 -1.49 5.94; N 0.29 -1.24 7.36; Rh 5.34 -3.06 -4.29; N 1.11 1.63 7.34; N -1.77 0.89 7.36; Ta 0.30 4.96 5.94; Ta -2.59 4.24 5.95; Rh 6.66 -3.81 -2.11; Rh -0.02 -4.62 -6.50; Rh 4.01 -2.29 -6.51; Rh 4.01 2.36 -6.52; N 3.18 -0.54 7.35; Rh -4.05 2.37 -6.51; N -2.59 -1.96 7.36; N -0.95 3.77 7.37; Rh 2.67 -4.61 -6.51; Rh 5.34 0.04 -6.51; N 2.37 -3.39 7.37; N -6.73 2.33 4.56; N -4.67 0.17 7.34; Ta -6.32 0.65 5.95; Rh -0.01 -1.51 -8.68; Ta -5.48 3.53 5.95; Rh -1.38 0.80 -8.68; N -3.83 3.05 7.35; Rh 1.31 0.83 -8.69; Rh -6.74 3.93 -4.33; Ta 1.51 -0.04 8.83; Ta -1.36 -0.76 8.87; N -5.89 5.20 4.55; Ta -0.55 2.10 8.84; Rh 7.97 -4.62 0.04; Rh -2.70 -1.54 -8.68; Rh 2.67 -1.50 -8.70; Rh -0.04 3.14 -8.71; Ta 0.72 -2.90 8.84; N 5.26 -2.69 7.37; Ta -3.42 1.36 8.83; Rh -1.33 -3.85 -8.69; Rh 6.69 -2.30 -6.50; Rh 1.34 -3.84 -8.71; Rh 5.35 -4.62 -6.52; Rh -4.07 0.78 -8.69; Rh 4.00 0.79 -8.72; Rh -2.73 3.12 -8.70; Rh 2.67 3.15 -8.72; Ta 3.59 -2.20 8.86; Ta -4.25 -1.49 8.84; N 0.33 -1.21 10.06; Ta -2.59 4.25 8.86; N 1.14 1.67 9.96; Ta 0.29 4.98 8.86; N -6.73 2.33 7.33; N -1.82 0.92 10.06; Rh 4.01 -3.85 -8.69; Rh 5.36 -1.55 -8.71; N 3.15 -0.48 9.97; N -2.59 -2.00 10.06; Rh -5.38 3.12 -8.72; N -5.89 5.21 7.34; N -0.94 3.75 10.07; Ta -6.33 0.66 8.83; Rh -1.36 -0.76 -10.82; Rh 1.33 -0.66 -10.86; Ta -5.48 3.53 8.83; Rh -0.11 1.61 -10.87; N -4.72 0.18 9.96; N -3.86 3.01 9.97; Rh 0.07 -3.03 -10.87; Rh -2.80 1.52 -10.86; Rh 8.03 -4.62 -6.52; Rh 2.64 1.63 -10.92; Rh 2.74 -2.98 -10.87; Rh 6.72 -3.87 -8.70; N 5.27 -2.65 10.07; Rh 4.05 -0.76 -10.99; N -3.04 5.93 10.07; N -6.73 2.34 9.93; Rh 5.32 1.50 -10.92; Rh 1.31 -5.39 -10.99; N -8.80 4.49 7.35; Ta -8.39 2.84 8.83; Rh 5.42 -3.20 -10.87; N -5.87 5.17 9.96; Rh 3.89 -5.41 -10.87; Rh 6.71 -0.87 -10.87; Ta -7.54 5.70 8.83; Rh 8.13 -3.15 -10.86; Rh 6.69 -5.45 -10.99; N -8.75 4.50 9.97; Rh 9.46 -5.42 -10.92"}, "run_times": ["relaxations with the learned potential PET-MAD, which propose the guest's sites, 3 runs (108 to 187 atoms): 116 to 172 s each on 16 vCPUs (AMD EPYC, Intel Xeon).", "r²SCAN relaxation, 3 runs (108 to 109 atoms): 135 to 234 s each on 8 vCPUs (AMD EPYC).", "r²SCAN single point, with a search for lower electronic states, in the DFT code, 3 runs (108 to 187 atoms): 35 to 323 s each on one H200.", "r²SCAN single point, with a search for lower electronic states, in the DFT code, 8 runs (108 to 187 atoms): 511 to 6,949 s each on 16 vCPUs (AMD EPYC, Intel Xeon).", "PBEsol stresses of the perfect crystal, for its lattice, in the DFT code (1 atoms): 6 s on 16 vCPUs (AMD EPYC).", "PBEsol single point, with a search for lower electronic states, in the DFT code (108 atoms): 254 s on 16 vCPUs (AMD EPYC).", "PBEsol single point, with a search for lower electronic states, in the DFT code, 4 runs (108 to 188 atoms): 25 to 93 s each on one H100.", "RPBE stresses of the perfect crystal, for its lattice, in the DFT code (1 atoms): 5 s on 16 vCPUs (AMD EPYC).", "RPBE single point, with a search for lower electronic states, in the DFT code (108 atoms): 332 s on 16 vCPUs (AMD EPYC).", "RPBE single point, with a search for lower electronic states, in the DFT code, 3 runs (108 to 187 atoms): 24 to 98 s each on one H200.", "r²SCAN relaxation, 10 runs (187 atoms): 359 to 730 s each on 16 vCPUs (AMD EPYC, Intel Xeon).", "r²SCAN single point, with a search for lower electronic states, in the DFT code, in which at least one calculation stopped for want of memory, 2 runs (187 atoms): 106 to 3,490 s each on 16 vCPUs (AMD EPYC, Intel Xeon).", "r²SCAN single point, with a search for lower electronic states, in the DFT code (187 atoms): 3,286 s on 32 vCPUs (AMD EPYC 9755).", "PBEsol single point, with a search for lower electronic states, in the DFT code, 2 runs (187 atoms): 56 to 89 s each on one H200.", "RPBE single point, with a search for lower electronic states, in the DFT code, 3 runs (187 to 188 atoms): 71 to 97 s each on one H100.", "r²SCAN relaxation (187 atoms): 23 s on one H200.", "r²SCAN relaxation, 4 runs (187 to 188 atoms): 24 to 31 s each on one H100.", "r²SCAN single point, with a search for lower electronic states, in the DFT code, 2 runs (187 to 188 atoms): 285 to 462 s each on one H100."]}